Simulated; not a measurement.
{"formula": "La6As5Te", "space_group": "C2/m", "property": "Bader charges", "method": {"name": "r²SCAN+rVV10, with Bader's analysis of the density", "program": "our DFT code", "known_error": "In our tests on over 100 crystals, our DFT code's and VASP's mean charges of an element differed by 0.01 e in the median, and by about 0.3 e at most, in perchlorates, where our DFT code's match a calculation with all the electrons."}, "notes": ["A Bader charge is not an oxidation state: in a salt it's usually smaller, and in an alloy it also counts how the atoms share the space.", "Our own script averages the atoms' charges, and gives any maximum of the density on a bond between two like atoms of a non-metal or metalloid to those atoms.", "Electrons between the atoms, as in an electride, count as an atom's unless the density has a maximum there.", "The values leave out spin–orbit coupling."], "values": {"mean_charges_e": {"La": 1.65, "As": -1.72, "Te": -1.31}, "mean_basin_volumes_Å3": {"La": 23.2, "As": 36.2, "Te": 40.7}}, "structure": {"cell": {"a": 7.621, "b": 13.199, "c": 7.614, "beta": 109.51}, "sites": [["La", "4i", 0.2395, 0, 0.7574], ["La", "8j", 0.2409, 0.1733, 0.2432], ["As", "2a", 0, 0, 0], ["As", "4g", 0, 0.3368, 0], ["As", "4h", 0, 0.1672, 0.5], ["Te", "2d", 0, 0.5, 0.5]], "relaxed_in": "r²SCAN+rVV10", "starting_structure": "a calculated one from the Alexandria database"}, "ground_state": {"method": "r²SCAN+rVV10", "program": "our DFT code", "energy_above_hull_meV_per_atom": 0, "magnetic_order": "none"}, "run_times": {"this_property": ["Our DFT code, r²SCAN+rVV10 single point with Bader charges (12 atoms, 294 k-points): 26 s on 16 vCPUs (AMD EPYC)."]}}